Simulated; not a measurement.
{"formula": "C2H8N6NiS2", "space_group": "P2_1/c", "property": "Bader charges", "method": {"name": "r²SCAN+rVV10, with Bader's analysis of the density", "program": "our DFT code", "known_error": "In our tests on over 100 crystals, our DFT code's and VASP's mean charges of an element differed by 0.01 e in the median, and by about 0.3 e at most, in perchlorates, where our DFT code's match a calculation with all the electrons."}, "notes": ["Sites are numbered by element in the order of the structure's list, and are given only where an element's atoms differ by 0.05 e or more.", "A Bader charge is not an oxidation state: in a salt it's usually smaller, and in an alloy it also counts how the atoms share the space.", "Our own script averages the atoms' charges, and gives any maximum of the density on a bond between two like atoms of a non-metal or metalloid to those atoms."], "caution": "The crystal's structure or ground state is in some doubt; see the notes after the results.", "values": {"mean_charges_e": {"Ni": 0.71, "C": 1.13, "N": -1.0, "H": 0.45, "S": -0.29}, "charges_of_unlike_sites_e": {"N1": -0.77, "N2": -0.91, "N3": -1.33, "H1": 0.42, "H2": 0.43, "H3": 0.46, "H4": 0.51}, "mean_basin_volumes_Å3": {"Ni": 12.8, "C": 6.3, "N": 14.1, "H": 3.1, "S": 25.0}}, "structure": {"cell": {"a": 9.28, "b": 6.819, "c": 5.881, "beta": 97.11}, "sites": [["Ni", "2a", 0, 0, 0], ["C", "4e", 0.3101, 0.044, 0.1588], ["N", "4e", 0.1616, 0.5826, 0.3558], ["N", "4e", 0.3069, 0.5414, 0.4604], ["N", "4e", 0.4365, 0.1098, 0.2684], ["H", "4e", 0.1546, 0.7319, 0.3285], ["H", "4e", 0.1537, 0.5195, 0.1962], ["H", "4e", 0.4393, 0.1664, 0.4271], ["H", "4e", 0.4679, 0.5807, 0.2974], ["S", "4e", 0.1519, 0.0837, 0.2899]], "relaxed_in": "r²SCAN+rVV10", "starting_structure": "a measured one from the Crystallography Open Database"}, "ground_state": {"method": "r²SCAN+rVV10", "program": "our DFT code", "energy_above_hull_meV_per_atom": 165, "magnetic_order": "none"}, "notes_on_the_results": {"notes": ["The remaining notes are on the crystal's structure and ground state.", "Its volume ends 6% smaller than in the measured structure from which it began. The calculation leaves out thermal and zero-point expansion.", "In our tests on crystals of molecules, so narrow a gap in r²SCAN+rVV10 was typically 40 to 50% narrower than HSE06's."]}, "run_times": {"this_property": ["Our DFT code, r²SCAN+rVV10 single point with Bader charges (38 atoms, 120 k-points): 24 s on 16 vCPUs (AMD EPYC)."]}}